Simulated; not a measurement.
{"formula": "Y3Cu4Au2", "space_group": "C2/m", "property": "orbital make-up of the electronic states", "method": {"name": "r²SCAN, with Löwdin's projections of the states", "program": "our DFT code", "known_error": "In our tests on 61 crystals, our DFT code and VASP agreed within 0.05 eV on a centre and 1 point on a share nine times in ten, but another choice of orbitals often changes a share by 10 to 60% of itself, and typically moves a centre by 0.1 eV, or by 0.3 for an early metal's d and 0.7 for a metal's p."}, "notes": ["Our DFT code projects the states on free atoms' orbitals, made orthogonal by Löwdin's method, and our own script averages over energy, so counts and shares are approximate.", "A shell's centre is the mean energy of the middle 80% of its filled states, over all its element's atoms, and its marks are the means around their 10% and 90% points. Its count includes its share of the bonds, so a formally empty shell has one too.", "Energies are from the Fermi level, and states are counted down to −12 eV, or −17 for Y 4d. A shell may have gaps between its marks, so its centre is a mean and needn't be a level. Weight in a distant band can pull a mark far out, and the centre too.", "Densities of states are of both spins, and are converged to about 5%, except beside narrow peaks and in dips. Those at the Fermi level are averaged over about 0.1 eV, so beside a steep edge they take in its tail.", "The rest of the states lies in shells that aren't named, such as most elements' outer s, or in no orbital, as between the atoms. Most metals' empty p shells aren't projected on, so their neighbours' counts and shares take in part of that weight.", "The d shell of Y is wide enough to take in part of the neighbours' states, so its weight in the filled states and at the Fermi level can be too high.", "These states are calculated without spin–orbit coupling, which would split Au 5d."], "values": {"filled_shells": {"Y 4d": {"electrons_per_atom": 2.2, "centre_eV": -2.54, "lower_mark_eV": -5.7, "upper_mark_eV": -0.2}, "Cu 3d": {"electrons_per_atom": 9.7, "centre_eV": -3.03, "lower_mark_eV": -4.1, "upper_mark_eV": -2.3}, "Au 5d": {"electrons_per_atom": 9.6, "centre_eV": -5.3, "lower_mark_eV": -5.9, "upper_mark_eV": -3.6}}, "states_at_the_fermi_level_per_eV_per_atom": 0.54, "mean_states_per_eV_per_atom_in_ranges_from_the_fermi_level": {"−1.5 to 0 eV": 0.43, "−0.3 to 0 eV": 0.59, "0 to 0.3 eV": 0.56, "0 to 1.5 eV": 0.69}, "shares_at_the_fermi_level_percent": {"Y 4d": 54, "Cu 3d": 6, "Au 5d": 2, "the rest": 38}, "states_at_the_fermi_level_per_eV_per_atom_of_its_element": {"Y 4d": 0.88, "Cu 3d": 0.073, "Au 5d": 0.061}}, "structure": {"cell": {"a": 10.425, "b": 4.312, "c": 8.358, "beta": 111.83}, "sites": [["Y", "2a", 0, 0, 0], ["Y", "4i", 0.3373, 0, 0.3288], ["Cu", "4i", 0.0561, 0, 0.3989], ["Cu", "4i", 0.2722, 0, 0.9508], ["Au", "4i", 0.3826, 0, 0.7214]], "relaxed_in": "r²SCAN", "starting_structure": "a calculated one from the Alexandria database"}, "ground_state": {"method": "r²SCAN", "program": "our DFT code", "energy_above_hull_meV_per_atom": 58, "magnetic_order": "none"}, "notes_on_the_results": {"notes": ["Within 1.5 eV of the Fermi level the density of states, per eV and atom and averaged over about 0.1 eV, is highest (0.80) at +1.20 eV. Within 1.5 eV of the Fermi level it is lowest (0.31) at −0.80 eV."]}, "run_times": {"this_property": ["Our DFT code, r²SCAN single point with density of states (9 atoms, 10×10×10 k-mesh, 18×18×18 k-mesh for the density of states): 2.3 min on 16 vCPUs (AMD EPYC)."]}}